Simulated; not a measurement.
{"formula": "EuPd2Si2", "space_group": "I4/mmm", "property": "surface energy and work function", "of": {"face": "(0 0 1)", "terminations": ["Eu, with Si at 1.21 Å beneath it as cut", "Si, with 2 Pd at 1.27 Å beneath it as cut"]}, "method": {"name": "r²SCAN on a slab", "program": "dft", "known_error": "In our r²SCAN tests on four faces of Fe and Ni, work functions were 0.25 to 1.0 eV too low, and Fe's mean surface energy matched measurement; other magnets' are untested."}, "notes": ["The slab was started in the crystal's magnetic order, and no other was tried at the face.", "The surface stress is rough: in our test on one face of a metal, it went from 0.8 to 1.9 N/m with the mesh and the thickness.", "The moments are sizes, for each element's outermost atoms, however deep those lie. Each is within a sphere whose radius is about 0.4 of its atom's shortest bond, so a change in that bond at the face changes the value by that alone.", "The slab's two sides differ, so its energy and stress are their means, and any pair of numbers is in the order of the terminations.", "The slab is bare and stoichiometric. A learned potential (PET-OMat) chose its cut and starting positions, from which r²SCAN relaxed it, with its middle held. A reconstruction may have been missed, and no other thickness was tried.", "The remaining notes are on the crystal's structure and ground state.", "r²SCAN puts Eu's filled 4f levels too high, which narrows the gap of a compound of divalent Eu or closes it, and its volume can be 5% too small. It also binds trivalent Eu too weakly, by about 0.6 eV for each Eu atom beyond its usual error, in our test against measurement.", "r²SCAN can choose the wrong magnetic order in a metal."], "caution": "The crystal's structure or ground state is in some doubt; see the notes after the results.", "structure": {"cell": {"a": 4.231, "c": 9.941}, "sites": [["Eu", "2a", 0, 0, 0], ["Pd", "4d", 0, 0.5, 0.25], ["Si", "4e", 0, 0, 0.3781]], "relaxed_in": "r²SCAN", "starting_structure": "a calculated one from the Materials Project", "slab": {"atoms": 30, "thickness_A": 14.9, "surface_cell": {"a": 5.99, "b": 5.98, "gamma": 90.0}}}, "values": {"mean_surface_energy_J_per_m2": 1.38, "work_function_eV": [2.35, 4.66], "mean_tensile_surface_stress_averaged_over_directions_N_per_m": 0.3, "outer_atoms_move_out_from_slab_middle_A": [{"Eu": -0.09}, {"Si": -0.22}], "moment_within_spheres_of_topmost_atoms_μB": [{"Eu": 6.87}, {"Eu": 6.72}], "their_moment_within_spheres_in_the_crystal_μB": [{"Eu": 6.72}, {"Eu": 6.72}]}, "ground_state": {"method": "r²SCAN", "program": "dft", "energy_above_hull_meV_per_atom": 0, "magnetic_order": "antiferromagnetic"}, "notes_on_the_results": {"notes": ["The cut breaks 22.3 Eu–Pd (3.26 Å), 22.3 Eu–Si (3.22 to 3.23 Å) and 5.6 Si–Si (2.42 Å) bonds per nm², for the two new faces together.", "Another cut of this face gives 1.41 J/m².", "The remaining notes are on the crystal's structure and ground state.", "Learned potentials relaxed some other structures of this formula and put them higher, and DFT didn't calculate them, so one may still be lower."]}, "run_times": {"this_property": ["The learned potential PET-OMat, first guess at the structure, which DFT may not use (10 atoms): 11 s on 4 vCPUs (Intel Xeon).", "The learned potential PET-OMat, screening and relaxations of candidate slabs, 4 runs: from 65 s (at most 96 atoms, 1 face) to 3.9 min (at most 96 atoms, 12 faces) on 16 vCPUs (AMD EPYC), summing to 7.9 min.", "r²SCAN relaxation in a fixed cell, 5 runs (spin-polarised, cell with vacuum): from 1.8 min (30 atoms, 35 k-points, 4 steps) to 6.2 min (60 atoms, 25 k-points, 4 steps) on 16 vCPUs, summing to 17 min.", "r²SCAN single point, 9 runs (spin-polarised): from 37 s (10 atoms, 1,400 k-points) to 6.9 min (60 atoms, 49 k-points, cell with vacuum) on 16 vCPUs, summing to 29 min.", "Together these used 14 vCPU-hours.", "These runs were for 5 cuts of its faces together."]}}